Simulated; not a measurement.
{"formula": "AgScPaS4", "space_group": "Imma", "property": "electric field gradients and quadrupole couplings", "method": {"name": "r²SCAN", "program": "dft", "known_error": "In our tests on 74 crystals, none a known magnet or with a U, 83 quadrupole couplings lay typically 10% from the measured ones, but small ones can be far off, and in four salts with nearly degenerate d orbitals Fe's Mössbauer splittings were mostly 1.6 to 3 times too large."}, "notes": ["The gradients are for atoms at rest. Vzz is the tensor's principal value of largest size. A coupling is the size of eQVzz/h, for the isotope's tabulated quadrupole moment Q (Stone, IAEA, INDC(NDS)-0833, 2021). A site's number counts its element's sites in the structure's order.", "Spin–orbit coupling is left out, which can move the gradients at and beside Pa. In our tests it moved some heavy elements' by next to nothing, and Bi's in Bi₂Se₃ by over half.", "The gradients are those of the magnetic state, whose order, uneven filling of the orbitals or slight distortion can give a site a gradient or an asymmetry that the structure's symmetry forbids. Where it makes a site's atoms differ, the largest is given. An NQR line leaves out the hyperfine field of that order, which would split it.", "The remaining notes are on the crystal's structure and ground state.", "Few compounds of Pa have been made, so a missing competing phase is likelier than usual.", "A partly filled 5f shell has several states in r²SCAN, and a calculation can end in one that is up to 0.1 eV per atom above the lowest, with another gap and another ranking of the magnetic orders.", "r²SCAN puts the filled 5f levels of protactinium too high and the empty ones too low, so the real gap may be much wider than r²SCAN's.", "The ground state's band edges weren't searched for again with spin–orbit coupling, so its gap with that may be too wide. The ground state's two gaps alone don't show whether spin–orbit coupling has inverted the bands.", "With spin–orbit coupling a gap in r²SCAN is usually too narrow, unless the bands are inverted, so it needn't be nearer the real one than the gap without.", "r²SCAN can choose the wrong magnetic order, or give one to a crystal that really has none."], "caution": "The crystal's structure or ground state is in some doubt; see the notes after the results.", "values": {"sites": {"Ag": {"Vzz_1e21_V_per_m2": -3.88, "asymmetry": 0.64}, "Sc": {"Vzz_1e21_V_per_m2": 0.168, "asymmetry": 0.74, "Vzz_axis": "towards a neighbouring S", "isotope": "45Sc", "quadrupole_coupling_size_MHz": 0.896, "highest_NQR_line_MHz": 0.181}, "Pa": {"Vzz_1e21_V_per_m2": null}, "S1": {"Vzz_1e21_V_per_m2": 3.81, "asymmetry": 0.69, "isotope": "33S", "quadrupole_coupling_size_MHz": 6.4, "highest_NQR_line_MHz": 3.44}, "S2": {"Vzz_1e21_V_per_m2": 3.24, "asymmetry": 0.48, "isotope": "33S", "quadrupole_coupling_size_MHz": 5.44, "highest_NQR_line_MHz": 2.82}}}, "structure": {"cell": {"a": 7.572, "b": 8.148, "c": 10.929}, "sites": [["Ag", "4e", 0, 0.25, 0.6477], ["Sc", "4c", 0.25, 0.25, 0.25], ["Pa", "4a", 0, 0, 0], ["S", "8h", 0, 0.0309, 0.2481], ["S", "8i", 0.2419, 0.25, 0.0115]], "relaxed_in": "r²SCAN", "starting_structure": "a calculated one from the Alexandria database"}, "ground_state": {"method": "r²SCAN", "program": "dft", "energy_above_hull_meV_per_atom": 37, "magnetic_order": "antiferromagnetic", "kind_of_order_is_decided_in_this_method": false}, "notes_on_the_results": {"notes": ["In 10²¹ V/m², Vzz comes out as −19.6 (asymmetry 0.26) at Pa. That isn't given as a value, since the f shell may be partly filled, and this calculation can't be relied on for which of its orbitals are filled.", "The remaining notes are on the crystal's structure and ground state.", "The ground state's moments on protactinium are the spins alone, without the orbital moments that spin–orbit coupling brings. The real moments on protactinium, and their order, may be quite different, or they may vanish.", "The magnetic order is undecided, since the lowest states are too close to rank with confidence."]}, "run_times": {"this_property": ["r²SCAN single point with electric field gradients (28 atoms, 144 k-points, spin-polarised): 4.8 min on 16 vCPUs (Intel Xeon)."]}}